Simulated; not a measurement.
{"formula": "La3Mg", "space_group": "I4/mmm", "property": "plasma frequency and Fermi velocity", "method": {"name": "r²SCAN", "program": "The DFT code and BoltzTraP2 26.3.1", "known_error": "In our tests on 28 metals, its plasma frequencies missed the measured ones by 13% in the median and were mostly too high, most of all in the magnets Fe and FeSn, at 1.7 and 2.6 times the measured."}, "notes": ["BoltzTraP2 interpolated the bands from 380 irreducible k-points. The sums over the Fermi surface are at 300 K, without spin–orbit coupling. The plasma frequency is Drude's, unscreened. All electrons are taken to have one mean free path λ, which isn't calculated. Correlations that make electrons heavier are left out."], "values": {"plasma_frequency_eV": 3.82, "rms_fermi_velocity_1e5_m_per_s": 3.97, "resistivity_times_mean_free_path_1e-16_ohm_m2": 14.0, "lowest_plasma_frequency_eV": 3.79, "highest_plasma_frequency_eV": 3.84, "resistivity_times_mean_free_path_along_best_axis_1e-16_ohm_m2": 13.6, "resistivity_times_mean_free_path_along_worst_axis_1e-16_ohm_m2": 15.0}, "structure": {"cell": {"a": 5.063, "c": 10.436}, "sites": [["La", "2a", 0, 0, 0], ["La", "4d", 0, 0.5, 0.25], ["Mg", "2b", 0, 0, 0.5]], "relaxed_in": "r²SCAN", "starting_structure": "a calculated one from the Alexandria database"}, "ground_state": {"method": "r²SCAN", "program": "dft", "energy_above_hull_meV_per_atom": 34, "magnetic_order": "none"}, "notes_on_the_results": {"notes": ["The plasma frequency is 3.84 eV in the ab plane and 3.79 along c, with a root mean square of 3.82. On their own k-mesh, these sums have 1.18 states per eV and atom at the Fermi level.", "The resistivity times λ is 13.6 × 10⁻¹⁶ Ω m² in the ab plane and 15.0 along c, with a harmonic mean of 14.0.", "The remaining notes are on the crystal's structure and ground state.", "Another structure of this formula, one built by analogy with a form of Tb₃Mg, in space group P4/mmm, lies 29 meV per atom below the crystal."]}, "run_times": {"this_property": ["r²SCAN single point with band energies, 5 runs (4 atoms, 400 k-points): from 16 s (bands at 66 k-points) to 36 s (bands at 320 k-points) on 4 vCPUs (Intel Xeon), summing to 2.1 min.", "BoltzTraP2, band interpolation and Boltzmann transport, 3 runs (4 atoms): from 2 s (5 bands, 66 irreducible k-points) to 3 s (6 bands, 380 irreducible k-points) on 4 vCPUs (AMD EPYC), summing to 8 s.", "Together these used 9.1 vCPU-minutes."]}}